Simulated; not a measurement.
{"title": "H₂(g) + Cl* → H* + HCl(g), at a surface Al atom on AlAs(110)", "sort": "exchange with a surface group", "process": "epitaxy on AlAs from the vapour, or its doping, pretreatment or contamination", "equation": "H₂(g) + Cl* → H* + HCl(g)", "surface": "AlAs(110): unreconstructed, and the face of cleavage rather than the usual one of growth. It is clean but for the reacting site. The site is two bonded surface atoms (Al and As), of which the first bears Cl and the second H. The step takes place at the first of those two atoms. In the equation, * marks a group on the surface.", "molecules": ["hydrogen"], "series": [{"series": "exchange with a surface group, as the reaction changes (crystal: AlAs; face: (110); cover of the other sites: none; other atom's group: H; at a surface Al atom)", "what_changes": "the reaction", "here": "H₂(g) + Cl* → H* + HCl(g)"}, {"series": "exchange with a surface group, as the crystal changes (reaction: H₂(g) + Cl* → H* + HCl(g); face: (110); cover of the other sites: none; other atom's group: H)", "what_changes": "the crystal", "here": "AlAs, at a surface Al atom"}], "method": {"slab": "The slab has 5 atomic layers, and was built at the bulk's r²SCAN+rVV10 lattice constants. Its lowest layer is held, as is the underside's ending of H. The top's reconstruction and cover were chosen, and weren't tested against others. For this record DFT relaxed all but the 24 held atoms of the slab's 74 (Al₃₀As₃₀H₁₃Cl), in a periodic cell of 12.02 by 11.33 Å at 90° (1.36 nm²) that is 30 Å high.", "dft": "Plane-wave PAW DFT in our DFT code, with a cutoff of 510 eV (around which the plane waves fade out), a 2×2 mesh of k-points shifted from Γ by 0.5 and 0.5 of a step, Gaussian smearing of 0.02 eV and a dipole correction. Each gas is one molecule in a box, at the same cutoff. Structures were converged on r²SCAN+rVV10's own forces, to 0.03 eV/Å unless a doubt says otherwise, by our optimiser, in which a learned potential only chooses the next point. Each energy is then a single point with a search for lower electronic states, magnetic ones included. The values in HSE06-D3(BJ), rev-vdW-DF2, RPBE and ωB97M-V are such single points on r²SCAN+rVV10's structures, and not those methods' own minima or saddles. RPBE has no dispersion term, so can put a state that dispersion binds, as it does a large adsorbed molecule, far too high. The values on a finer k-mesh are single points on the same structures. VASP 6.6.1 repeated r²SCAN+rVV10's single points, with its own PAW datasets and a cutoff of 600 eV.", "search": "Paths were searched with the potential PET-MAD (PET-MAD-S 1.6, learned from r²SCAN without spin), with D3(BJ) added. From 1 choice of reacting atoms it relaxed 97 poses with the bonds half made, tried to climb from 6 of them to saddles, and drove the bonds from 26 other starts, and found 3 paths, repeats included. 2 of the lowest paths were then tried in DFT. The record gives one that runs downhill from the gas if there is one, and otherwise the lowest, preferring those without side reactions. Each saddle has a negative curvature in DFT, and was followed down on both sides. A lower path, or another reaction altogether, may exist. Any barrier between the gas and the path's start wasn't searched for in DFT.", "zero_point_terms": "They are harmonic, from the vibrations of 8 atoms at and around the reacting bonds, with all the others held. Each is for r²SCAN+rVV10's own states, and needn't suit a method whose value is between others.", "warnings": "The optimiser's points go through the program's interface for dynamics, which can warn of a trajectory's energy whenever the search jumps to an unrelated structure. A real change of electronic state at a given structure shows against its single point, and is then listed as a doubt."}, "known_errors": ["This sort of step hasn't been checked against measurements. Where 17 of our saddles' energies from the gas were set against experiments, mostly for small molecules on silicon and metals, r²SCAN+rVV10 was off by 0.38 eV on average (70% of their mean size), and too low in 16. On the same structures the error was 0.30 eV (55%) in rev-vdW-DF2, 0.28 eV (51%) in RPBE.", "In 94 random steps of this kind, a second search with two to four times the tries found a path more than 0.1 eV lower, or one with no barrier, in 6, where barriers averaged 1.0 eV. Six slower ones hadn't ended, and neither search can find a mechanism that wasn't among its routes.", "On our structures, mostly of non-metals, VASP's single points repeated 133 of r²SCAN+rVV10's barriers to 0.008 eV on average (1% of their mean size), and 159 reaction energies to 0.012 eV (1%). A finer k-mesh moved such values by under 0.01 eV on average (under 1%), and by 0.17 eV at most.", "Energies are electronic ones, extrapolated to no smearing, with no zero-point, thermal or entropy terms and no spin–orbit coupling. They hold for this slab and coverage, and the slab's size wasn't varied for this case."], "reacting_bonds": {"site_and_mechanism": "the molecule's H atom bonds to the surface group's Cl atom, and the rest of the molecule stays on the surface", "bonds_to_form": ["H76–Cl74"], "bonds_to_break": ["H75–H76"], "pairs_that_the_search_drew_together": ["H75–Al8"], "bonds_free_to_break_or_stay": ["Al8–Cl74"]}, "outcome": "One saddle was found on the path. After that the atoms had to be dragged into the product's bonding, and fell out of it when they were let go, so the path's end is no minimum. The path's end lies 0.69 eV above the saddle, so the whole step needs more than its barrier. The path's largest rise is from the path's start to the products apart.", "values": [{"quantity": "barrier, for a part of the step", "definition": "The energy of the saddle less that of the path's start.", "eV": {"r²SCAN+rVV10": 0.9, "HSE06-D3(BJ)": 0.91, "rev-vdW-DF2": 0.74, "RPBE": 0.79, "ωB97M-V": 0.92, "r²SCAN+rVV10 on a finer k-mesh": 0.91, "r²SCAN+rVV10 in VASP": 0.91}, "agreement": "The slab's 4 methods with dispersion span 0.18 eV, or 20% of r²SCAN+rVV10's value.", "zero_point_term_to_add_eV": {"r²SCAN+rVV10": -0.03}}, {"quantity": "saddle's energy from the gas, for a part of the step", "definition": "The energy of the saddle less that of the reactants apart. It's negative where the saddle lies below the gas's level.", "eV": {"r²SCAN+rVV10": 0.75, "HSE06-D3(BJ)": 0.71, "rev-vdW-DF2": 0.64, "RPBE": 0.84, "ωB97M-V": 0.73, "r²SCAN+rVV10 on a finer k-mesh": 0.75, "r²SCAN+rVV10 in VASP": 0.76}, "agreement": "The slab's 4 methods with dispersion agree on the sign, and span 0.11 eV, or 15% of r²SCAN+rVV10's value. RPBE, without dispersion, has the same sign as r²SCAN+rVV10.", "zero_point_term_to_add_eV": {"r²SCAN+rVV10": 0.04}}, {"quantity": "largest rise", "definition": "Each method's own largest rise from one state to a later one, between the reactants and the products, among the states that it calculated. In r²SCAN+rVV10 it's from the path's start to the products apart.", "eV": {"r²SCAN+rVV10": 1.75, "HSE06-D3(BJ)": 1.77, "rev-vdW-DF2": 1.62, "RPBE": 1.31, "ωB97M-V": 1.74, "r²SCAN+rVV10 on a finer k-mesh": 1.75, "r²SCAN+rVV10 in VASP": 1.75}, "agreement": "The slab's 4 methods with dispersion span 0.15 eV, or 9% of r²SCAN+rVV10's value.", "zero_point_term_to_add_eV": {"r²SCAN+rVV10": -0.02}}, {"quantity": "adsorption energy", "definition": "The energy of the path's start less that of the reactants apart. It's negative where the gas binds, before it reacts. Only places near the reacting sites were searched.", "eV": {"r²SCAN+rVV10": -0.15, "HSE06-D3(BJ)": -0.2, "rev-vdW-DF2": -0.1, "RPBE": 0.05, "ωB97M-V": -0.19, "r²SCAN+rVV10 on a finer k-mesh": -0.15, "r²SCAN+rVV10 in VASP": -0.16}, "agreement": "The slab's 4 methods with dispersion agree on the sign, and span 0.10 eV, or 67% of r²SCAN+rVV10's value. RPBE, without dispersion, has the opposite sign to r²SCAN+rVV10.", "zero_point_term_to_add_eV": {"r²SCAN+rVV10": 0.08}}, {"quantity": "reaction energy", "definition": "The energy of the products apart less that of the reactants apart. It's negative where the step releases energy. The surface after was relaxed from this path's end, and may not be in its lowest form.", "eV": {"r²SCAN+rVV10": 1.6, "HSE06-D3(BJ)": 1.57, "rev-vdW-DF2": 1.52, "RPBE": 1.31, "ωB97M-V": 1.55, "r²SCAN+rVV10 on a finer k-mesh": 1.6, "r²SCAN+rVV10 in VASP": 1.6}, "agreement": "The slab's 4 methods with dispersion agree on the sign, and span 0.08 eV, or 5% of r²SCAN+rVV10's value. RPBE, without dispersion, has the same sign as r²SCAN+rVV10.", "zero_point_term_to_add_eV": {"r²SCAN+rVV10": 0.05}}], "notes": ["Where two minima follow each other on the path, the saddle between them wasn't located. They can differ in conformation or in bonding.", "No rate is given, since the barrier or the vibrations that were calculated don't support one."], "states": {"about": "All of these are r²SCAN+rVV10's, unless a key names another method. An atom's number is its place in the cell, and a bonded neighbour is any atom within about 1.3 times the sum of the covalent radii, which at a saddle can be a mere contact. Energies count from the surface before the step, with any arriving gas far away. An imaginary wavenumber is from DFT's curvature along a direction that the optimiser's model gave, so its size is a lower limit. Stiff vibrations are the harmonic ones above 1300 cm⁻¹, of the atoms around the reacting bonds alone. A slab's gap and edges are those of the whole thin slab at its k-points, surface states and underside included, so they aren't the material's own. Those points omit Γ, so they can overstate even the slab's gap, and serve only to compare states. Where a molecule has no bound empty level, its LUMO is a state of its box. The dipole is the whole cell's, and is positive where its positive end is on top.", "in_order": [{"state": "the surface before the step", "is": "a minimum", "lengths_Å": {"Al8–Cl74": 2.12}, "stiff_vibrations_per_cm": [2206], "bonded_neighbours_Å": {"Al8": "Cl74 2.12, As5 2.43, As20 2.47, As4 2.54", "Cl74": "Al8 2.12"}, "bader_charges_e": {"Al8": 2.21, "Cl74": -0.85}, "gap_eV": {"r²SCAN+rVV10": 1.92, "HSE06-D3(BJ)": 2.28}, "band_edges_from_the_vacuum_eV": {"r²SCAN+rVV10": {"highest_filled": -5.96, "lowest_empty": -4.04}, "HSE06-D3(BJ)": {"highest_filled": -6.18, "lowest_empty": -3.9}}, "dipole_e_Å": -0.09}, {"state": "the arriving gas", "is": "a molecule of H₂", "lengths_Å": {"H75–H76": 0.74}, "stiff_vibrations_per_cm": [4431], "bonded_neighbours_Å": {"H75": "H76 0.74", "H76": "H75 0.74"}, "bader_charges_e": {"H75": 0.0, "H76": 0.0}, "homo_lumo_gap_eV": {"r²SCAN+rVV10": 10.91, "HSE06-D3(BJ)": 11.48}}, {"state": "the path's start", "is": "a minimum", "energy_eV": -0.15, "lengths_Å": {"H76–Cl74": 3.82, "H75–H76": 0.76, "H75–Al8": 4.58, "Al8–Cl74": 2.13}, "stiff_vibrations_per_cm": [2202, 4174], "bonded_neighbours_Å": {"Al8": "Cl74 2.13, As5 2.44, As20 2.47, As4 2.53", "Cl74": "Al8 2.13", "H75": "H76 0.76", "H76": "H75 0.76"}, "bader_charges_e": {"Al8": 2.21, "Cl74": -0.85, "H75": 0.01, "H76": -0.03, "sum over the atoms from the gas": -0.03}, "gap_eV": {"r²SCAN+rVV10": 1.97, "HSE06-D3(BJ)": 2.33}, "dipole_e_Å": 0.01}, {"state": "the saddle", "is": "a saddle", "energy_eV": 0.75, "lengths_Å": {"H76–Cl74": 3.07, "H75–H76": 0.75, "H75–Al8": 3.18, "Al8–Cl74": 2.64}, "angles_deg": {"H75–H76–Cl74": 112, "Al8–Cl74–H76": 66}, "imaginary_wavenumber_per_cm": 75, "stiff_vibrations_per_cm": [2191, 4355], "bonded_neighbours_Å": {"Al8": "As5 2.37, As20 2.45, As4 2.62, Cl74 2.64", "Cl74": "Al9 2.32, Al8 2.64", "H75": "H76 0.75", "H76": "H75 0.75"}, "bader_charges_e": {"Al8": 2.02, "Cl74": -0.86, "H75": 0.0, "H76": -0.01}, "gap_eV": {"r²SCAN+rVV10": 1.87, "HSE06-D3(BJ)": 2.24}, "dipole_e_Å": 0.13, "other_bonds_since_the_reactants": "Al9–Cl74 formed"}, {"state": "intermediate 1", "is": "a minimum", "energy_eV": 0.12, "lengths_Å": {"H76–Cl74": 3.41, "H75–H76": 0.76, "H75–Al8": 2.27, "Al8–Cl74": 4.47}, "other_bonds_since_the_reactants": "Al9–Cl74 formed"}, {"state": "the path's end", "is": "no minimum, but the point to which the atoms were dragged", "energy_eV": 1.44, "lengths_Å": {"H76–Cl74": 1.28, "H75–H76": 2.8, "H75–Al8": 1.59, "Al8–Cl74": 4.79}}, {"state": "the surface after the step", "is": "a minimum", "lengths_Å": {"H75–Al8": 1.58}, "stiff_vibrations_per_cm": [1909, 2200], "bonded_neighbours_Å": {"Al8": "H75 1.58, As5 2.45, As20 2.47, As4 2.55", "H75": "Al8 1.58"}, "bader_charges_e": {"Al8": 2.15, "H75": -0.73}, "gap_eV": {"r²SCAN+rVV10": 1.93, "HSE06-D3(BJ)": 2.29}, "band_edges_from_the_vacuum_eV": {"r²SCAN+rVV10": {"highest_filled": -5.8, "lowest_empty": -3.87}, "HSE06-D3(BJ)": {"highest_filled": -6.01, "lowest_empty": -3.72}}, "dipole_e_Å": 0.04}, {"state": "the leaving gas", "is": "a molecule of HCl", "lengths_Å": {"H76–Cl74": 1.28}, "stiff_vibrations_per_cm": [2971], "bonded_neighbours_Å": {"Cl74": "H76 1.28", "H76": "Cl74 1.28"}, "bader_charges_e": {"Cl74": -0.29, "H76": 0.29}, "homo_lumo_gap_eV": {"r²SCAN+rVV10": 7.77, "HSE06-D3(BJ)": 8.29}}]}, "structures": {"about": "Positions in Å of the reacting groups and the atoms that hold them, with the vacuum along +z. The slab is periodic in its plane, so two bonded atoms may be printed a cell apart. The minima and saddles are r²SCAN+rVV10's.", "the path's start": "As4 2.03 4.26 15.15; As5 6.01 3.97 15.54; Al8 4.19 5.57 15.35; Al9 7.98 5.16 14.90; As20 4.02 6.99 13.34; Cl74 3.96 6.71 17.13; H75 -0.01 7.00 16.48; H76 0.17 6.39 16.89", "the saddle": "As4 2.11 4.38 15.24; As5 6.05 3.58 15.41; Al8 4.54 5.38 15.15; Al9 7.75 5.32 15.20; As20 4.07 7.00 13.37; Cl74 6.39 6.58 16.60; H75 3.10 7.16 17.37; H76 3.57 6.76 17.80", "the surface after the step": "As4 2.04 4.29 15.17; As5 6.01 3.99 15.54; Al8 4.20 5.63 15.39; Al9 7.97 5.16 14.89; As20 4.01 6.98 13.33; H75 4.04 6.52 16.69"}, "run_times": ["relaxations with the learned potential PET-MAD and D3(BJ) (74 atoms): 35 s on 8 vCPUs (AMD EPYC).", "search for the step's paths with the learned potential PET-MAD and D3(BJ) (76 atoms): 3,548 s on 16 vCPUs (AMD EPYC).", "r²SCAN+rVV10 relaxation in our DFT code, with the learned potential PET-MAD choosing the steps, 5 runs (74 to 76 atoms): 59 to 109 s each on 16 vCPUs (AMD EPYC, Intel Xeon).", "r²SCAN+rVV10 single point in our DFT code, with a search for lower electronic states, 10 runs (74 to 76 atoms): 91 to 339 s each on 16 vCPUs (AMD EPYC, Intel Xeon).", "r²SCAN+rVV10 relaxation of a molecule in our DFT code, with the learned potential PET-MAD choosing the steps, 2 runs (2 atoms): 15 to 45 s each on 8 vCPUs (AMD EPYC, Intel Xeon).", "r²SCAN+rVV10 single point of a molecule in our DFT code, with a search for lower electronic states, 4 runs (2 atoms): 18 to 27 s each on 8 vCPUs (AMD EPYC, AMD EPYC 9755).", "r²SCAN+rVV10 search for saddles and their ends in our DFT code, with the learned potential PET-MAD choosing the steps (76 atoms): 3,153 s on 16 vCPUs (AMD EPYC).", "rev-vdW-DF2 single point of a molecule in our DFT code, with a search for lower electronic states, 2 runs (2 atoms): 9 to 15 s each on 8 vCPUs (AMD EPYC).", "RPBE single point of a molecule in our DFT code, with a search for lower electronic states, 2 runs (2 atoms): 6 to 10 s each on 8 vCPUs (AMD EPYC).", "HSE06-D3(BJ) single point of a molecule in our DFT code, with a search for lower electronic states, 2 runs (2 atoms): 9 to 18 s each on 8 vCPUs (AMD EPYC, AMD EPYC 9755).", "ωB97M-V single point of a molecule in our DFT code, with a search for lower electronic states, 2 runs (2 atoms): 22 to 32 s each on 8 vCPUs (AMD EPYC).", "rev-vdW-DF2 single point in our DFT code, with a search for lower electronic states (74 atoms): 170 s on 16 vCPUs (Intel Xeon).", "RPBE single point in our DFT code, with a search for lower electronic states (74 atoms): 64 s on 16 vCPUs (AMD EPYC).", "HSE06-D3(BJ) single point in our DFT code, with a search for lower electronic states (74 atoms): 19 s on one H100.", "ωB97M-V single point in our DFT code, with a search for lower electronic states (74 atoms): 55 s on one H100.", "rev-vdW-DF2 single points on 3 structures in our DFT code, with a search for lower electronic states (76 atoms): 179 s on 16 vCPUs (AMD EPYC).", "RPBE single points on 3 structures in our DFT code, with a search for lower electronic states (76 atoms): 357 s on 16 vCPUs (Intel Xeon).", "HSE06-D3(BJ) single points on 3 structures in our DFT code, with a search for lower electronic states (76 atoms): 57 s on one H100.", "ωB97M-V single points on 3 structures in our DFT code, with a search for lower electronic states (76 atoms): 172 s on one H100.", "r²SCAN+rVV10 single points on 3 structures in our DFT code, with a search for lower electronic states (76 atoms): 1,934 s on 16 vCPUs (Intel Xeon).", "r²SCAN+rVV10 force constants by finite differences in our DFT code, 4 runs (74 to 76 atoms): 365 to 1,734 s each on 16 vCPUs (AMD EPYC, Intel Xeon).", "r²SCAN+rVV10 force constants by finite differences in our DFT code, 2 runs (2 atoms): 22 to 61 s each on 8 vCPUs (AMD EPYC, AMD EPYC 9755)."]}